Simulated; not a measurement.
{"formula": "Ag2HgOCl2", "space_group": "Cmc2_1", "property": "relaxed structure and formation energy", "method": {"name": "r²SCAN", "program": "dft", "known_error": "On oxides and halides in our tests, it missed measured formation enthalpies by 0.07 eV per atom and volumes by 1% on average. Its competing phases and elements may have used any of our builds. Put on one zero, their energies agreed within 0.13 meV per atom in nine of ten, but about one magnetic run in fifty ended in another state."}, "notes": ["The values with spin–orbit coupling rest on a further run, with no atom moved. All the others leave it out.", "The hull is built from a list of measured and predicted phases of these elements, in the same method. Most of those were relaxed by a learned potential and then loosely by DFT, which in a few left the potential's cell as it was.", "In our tests the cohesive energies of 22 transition metals missed by 0.4 eV per atom on average, and a compound carries its elements' errors in proportion.", "The formation energy is relative to fcc Ag, solid Hg, O₂ molecules and Cl₂ molecules.", "Our list of phases has no other structure of this formula, so none was compared.", "r²SCAN puts Cu's and Ag's filled d levels too high, so such a compound's gap is typically 1 to 2 eV too narrow, and can close."], "structure": {"cell": {"a": 11.243, "b": 7.291, "c": 6.546}, "sites": [["Ag", "8b", 0.1363, 0.0996, 0], ["Hg", "4a", 0, 0.4875, 0.3262], ["O", "4a", 0, 0.3369, 0.0675], ["Cl", "8b", 0.165, 0.219, 0.6182]], "relaxed_in": "r²SCAN", "before_relaxation": {"source": "a calculated one, made by putting other elements into a structure from the Materials Project or the Crystallography Open Database and relaxing it with the learned potential PET-OMat", "space_group": "Cmc2_1", "cell": {"a": 12.741, "b": 6.985, "c": 6.676}, "sites": [["Ag", "8b", 0.1591, 0.1372, 0], ["Hg", "4a", 0, 0.4911, 0.3094], ["O", "4a", 0, 0.3254, 0.0538], ["Cl", "8b", 0.161, 0.2112, 0.6092]]}}, "values": {"formation_energy_eV_per_atom": -0.529, "energy_above_hull_meV_per_atom": 34, "cohesive_energy_eV_per_atom": 2.47, "band_gap_eV": 1.05, "gap_is_direct": false, "least_direct_gap_eV": 1.31, "density_g_per_cm3": 6.23, "volume_Å3_per_atom": 22.36, "magnetic_order": "none", "formation_energy_with_spin_orbit_eV_per_atom": -0.527, "band_gap_with_spin_orbit_eV": 1.04, "least_direct_gap_with_spin_orbit_eV": 1.31, "dimensions_of_bonding": 3, "is_polar": true, "nearest_neighbours_Å": {"Hg–O": 2.02, "Ag–O": 2.35, "Ag–Cl": 2.47}, "neighbours": {"Ag": "1 O at 2.35 Å, 3 Cl (1 at 2.47, 1 at 2.67 and 1 at 2.71 Å) and 1 Ag at 3.07 Å [AgOCl₃, with angles of 90 to 136°]", "Hg": "2 O at 2.02 and 2.03 Å (174° apart) and 2 Cl at 3.14 Å [HgO₂Cl₂, all to one side, with angles of 72, 85, 90 and 174°; 2 more Cl at 3.31 Å]", "O": "2 Hg at 2.02 and 2.03 Å (108° apart) and 2 Ag at 2.35 Å", "Cl": "3 Ag (1 at 2.47, 1 at 2.67 and 1 at 2.71 Å) and 1 Hg at 3.14 Å"}, "shortest_distances_of_other_pairs_Å": {"Hg–Hg": 3.28, "Ag–Hg": 3.56}, "lowest_mixture_of_other_formulas": [{"formula": "AgCl", "space_group": "Fm-3m", "share_of_atoms": 0.667, "formation_energy_eV_per_atom": -0.642, "structure_is_from": "the Materials Project"}, {"formula": "HgO", "space_group": "Pnma", "share_of_atoms": 0.333, "formation_energy_eV_per_atom": -0.403, "structure_is_from": "the Materials Project"}], "energy_above_that_mixture_meV_per_atom": 34}, "notes_on_the_results": {"notes": ["DFT reaches this structure both by itself and after a learned potential has taken the relaxation's first steps. No distortion of lower symmetry was looked for, except any that an order of spins or orbitals brings, so the crystal may be unstable against one.", "Through its 1 O and 3 Cl, Ag shares an edge with 1 Hg, and corners with 7 Ag (Ag–O/Cl–Ag 81 to 122°) and 3 Hg. Through its 2 O and 2 Cl, Hg shares edges with 2 Ag, and corners with 6 Ag and 2 Hg (Hg–O–Hg 108°).", "No lower state came from starting with parallel or opposed spins.", "The band gap is indirect, from the zone-boundary point k = (1, 0, 0) to Γ. The least direct gap lies at Γ. Here k is in the reciprocal axes of the conventional cell."]}, "run_times": {"relaxation_and_ground_state": ["The learned potential PET-MAD, first guess at the structure, which DFT may not use (12 atoms): 10 s on 4 vCPUs (AMD EPYC).", "r²SCAN single point, 6 runs (12 atoms): from 12 s (3×3×3 k-mesh, light settings) to 40 s (150 k-points) on 4 vCPUs (Intel Xeon), summing to 2.3 min.", "r²SCAN relaxation (12 atoms, 72 k-points, 6 steps): 15 s on 16 vCPUs (Intel Xeon).", "r²SCAN relaxation, 2 runs (12 atoms, 3×3×3 k-mesh): 17 s (2 steps) and 30 s (8 steps) on 4 vCPUs (Intel Xeon).", "r²SCAN single point with band energies, 2 runs (12 atoms, 36 k-points): 20 s (bands at 8 k-points) and 42 s (bands at 57 k-points) on 4 vCPUs (Intel Xeon).", "r²SCAN+SOC single point with band energies (12 atoms, 3×3×3 k-mesh, bands at 12 k-points): 6 s on 16 vCPUs (AMD EPYC).", "Together these used 23 vCPU-minutes."]}}